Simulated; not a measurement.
{"formula": "Zr5C3As2", "space_group": "R-3m", "property": "surface energy and work function", "of": {"face": "(0 0 0 1)", "terminations": ["half a plane of As, with Zr at 1.87 Å and C at 3.14 Å beneath it as cut", "half a plane of As, with Zr at 1.90 Å and C at 3.09 Å beneath it as cut"]}, "method": {"name": "r²SCAN on a slab", "program": "dft", "known_error": "In our r²SCAN tests, work functions were 0.2 eV too low on average and up to 0.7 (37 faces of 16 crystals), and five elements' mean surface energies within 21% of measurement; compounds' are untested."}, "notes": ["The surface stress is rough: in our test on one face of a metal, it went from 0.8 to 1.9 N/m with the mesh and the thickness.", "The cut leaves half of one plane on each side, and a face that ends in a whole plane can have very different values.", "The cut breaks 28.9 Zr–As (2.74 to 2.76 Å) and 9.6 Zr–Zr (3.77 Å) bonds per nm², for the two new faces together.", "The slab's two sides differ, so its energy and stress are their means, and any pair of numbers is in the order of the terminations.", "The slab is bare and stoichiometric. A learned potential (PET-OMat) chose its cut and starting positions, from which r²SCAN relaxed it, with its middle held. A reconstruction may have been missed, and no other thickness was tried."], "structure": {"cell": {"a": 3.46, "c": 45.658}, "sites": [["Zr", "3a", 0, 0, 0], ["Zr", "6c", 0, 0, 0.1944], ["Zr", "6c", 0, 0, 0.277], ["C", "3b", 0, 0, 0.5], ["C", "6c", 0, 0, 0.3636], ["As", "6c", 0, 0, 0.0979]], "relaxed_in": "r²SCAN", "starting_structure": "a calculated one, made by putting other elements into a structure from the Materials Project or the Crystallography Open Database and relaxing it with the learned potential PET-OMat", "slab": {"atoms": 20, "thickness_A": 15.2, "surface_cell": {"a": 3.46, "b": 5.99, "gamma": 90.0}}}, "values": {"mean_surface_energy_J_per_m2": 1.95, "work_function_eV": [5.57, 5.59], "mean_tensile_surface_stress_averaged_over_directions_N_per_m": 4.0, "outer_atoms_move_out_from_slab_middle_A": [{"As": 0.03}, {"As": 0.03}]}, "ground_state": {"method": "r²SCAN", "program": "dft", "energy_above_hull_meV_per_atom": 16, "magnetic_order": "none"}, "notes_on_the_results": {"notes": ["Another cut of this face gives 2.29 J/m², as the mean of its two sides."]}, "run_times": {"this_property": ["The learned potential PET-OMat, first guess at the structure, which DFT may not use (10 atoms): 9 s on 4 vCPUs (Intel Xeon).", "The learned potential PET-OMat, screening and relaxations of candidate slabs, 3 runs (at most 112 atoms): from 40 s (1 face) to 3.6 min (13 faces) on 16 vCPUs, summing to 6.2 min.", "r²SCAN relaxation in a fixed cell, 2 runs (40 atoms, 33 k-points, cell with vacuum, 5 steps): 76 s to 2.1 min each on 16 vCPUs (Intel Xeon).", "r²SCAN single point (40 atoms, 64 k-points, cell with vacuum): 4 s on one H100 GPU.", "r²SCAN single point, 2 runs (10 atoms, 1,408 k-points): 80 s to 1.9 min each on 4 vCPUs (Intel Xeon 6975P-C).", "r²SCAN single point (40 atoms, 64 k-points, cell with vacuum): 2.7 min on 16 vCPUs (Intel Xeon).", "r²SCAN relaxation in a fixed cell, 2 runs (20 atoms, 77 k-points, cell with vacuum): 20 s (6 steps) and 36 s (8 steps) on 16 vCPUs (AMD EPYC).", "r²SCAN single point, 2 runs (20 atoms, 160 k-points, cell with vacuum): 54 to 56 s each on 16 vCPUs (Intel Xeon).", "r²SCAN single point (20 atoms, 800 k-points): 6.1 min on 4 vCPUs (Intel Xeon 6975P-C).", "Together these used 4.7 vCPU-hours and 4 s of an H100.", "These runs were for 4 cuts of its faces together."]}}